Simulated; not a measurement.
{"step": "SiHOC(CH3)(CHC(CH3)(O))* → acac* + SiH*", "abbreviations": {"acac": "acetylacetonate, C5H7O2"}, "face": "MnP-type RhSi(011)", "about": "Part of a network of reactions for the thermal atomic layer deposition of RhSi on itself. The slab was cut from the crystal at rev-vdW-DF2's lattice (a = 5.570, b = 3.107, c = 6.393 Å), and is 7.0 Å thick, with its lowest 50% of atoms held and Si outermost. In rev-vdW-DF2 it had the lowest surface energy of 38 endings of 9 low-index faces that aren't polar, each in its smallest cell, at chemical potentials midway between those of the film's equilibria with its two neighbouring solids. In rev-vdW-DF2's tests of this slab with Cl, CO and an adatom, a finer k-mesh than the energies' moved an energy of adsorption by up to 0.02 eV (1.2%), and more held layers by 0.05 eV (3.8%), where the percentages are of those energies' mean size. The film is taken to be this form of the crystal, though it may grow in another, or be amorphous.", "method": "Plane-wave PAW DFT in our DFT code. rev-vdW-DF2 made the structures and vibrations, from starts that learned potentials proposed, and r²SCAN+rVV10, optB88-vdW and RPBE are single points on those structures. optB88-vdW is close kin to rev-vdW-DF2, so their agreement shows little, and RPBE has no dispersion, so it binds large fragments too weakly. A star marks what is adsorbed. Each fragment is alone in its cell on a clean face, where a film that grows is crowded and rough. Energies are electronic, with no zero-point energy unless they say so. The slab is Rh48Si48, with its lowest 48 atoms held, in a cell of 1.58 nm² by 25 Å, with a dipole correction. Its k-mesh is 2×2 shifted for structures and 2×2 shifted for energies, which are extrapolated from a Gaussian smearing of 0.2 eV. Each energy had a search for lower electronic states. rev-vdW-DF2's also tested for a magnet, and the other methods have spin only where it found one. Wavenumbers are with the slab held still, so by the reduced mass the stretch of a bond to one of its atoms is too low, by up to about half where that atom is much the lighter. Reactants and products are each at their lowest found, and apart, from runs that aren't among those timed here. Atoms count as bonded within 1.22 times the sum of their covalent radii plus 0.1 Å, and hollows of different stacking aren't told apart.", "search": "The learned potential PET-MAD began 18 scans and 40 guesses with the bonds half made, and refined the lowest, which it also tried at 24 other places. Another learned potential climbed from 32 copies of the lowest tops. DFT tried 3 of the lowest paths, and a lower one may exist. Moves between sites and conformers are taken to be faster than the step. One calculator jumped between all these structures, which is the likely cause of any warning on its trajectory's energy.", "known_errors": ["Against 15 barriers of small molecules on Ru, Rh, Ir and NiAl, derived from measurements (three are those of functionals that match molecular beams, one of them RPBE), the mean absolute error was 0.41 eV (46% of the mean size) in rev-vdW-DF2, 0.50 (55%) in r²SCAN+rVV10, 0.35 (39%) in optB88-vdW and 0.16 (18%) in RPBE. On average rev-vdW-DF2 put the 7 from the gas 0.56 eV (77%) too low, the 5 splittings on the surface 0.29 eV (31%) too low and the 3 recombinations 0.28 eV (22%) too high. In rev-vdW-DF2, 29 differences between them of over 0.2 eV (0.87 on average) were 58% off, and 86% had the right sign. So rev-vdW-DF2 missed our pass mark (0.2 eV and 25%, with differences under 50% off and 85% right in sign). RPBE met it. Trends between faces are barely tested. No measured case had a halogen, a precursor or a large ligand, or was on Mo or a silicide.", "A random 162 steps were searched again on PET-MAD alone, about three times as hard and from another seed. In rev-vdW-DF2 its top was over 0.1 eV lower (about 14% of a typical barrier) in 24, and that much higher in 11. Only 10 of the lower ones were converged saddles that lead to the products, and those were at most 0.5 eV lower.", "As a test of the program alone, VASP made r²SCAN+rVV10 single points on the same structures for 1099 steps of smaller fragments without spin. Its barriers differed from our DFT code's by a mean 0.004 eV (0.6% of their mean size), and by at most 0.03."], "outcome": "The top is a saddle that was converged on DFT's forces, with a negative curvature along its mode. DFT relaxations from its two sides gave the structures before and after it. Those could stop at 0.05 eV/Å, so either may be a shelf and no true minimum.", "top_above_the_reactants_eV": {"rev-vdW-DF2": 1.43, "r²SCAN+rVV10": 1.61, "optB88-vdW": 1.43, "RPBE": 1.24, "range": "0.37 eV, 26% of their mean size (0.18 eV without RPBE)"}, "reaction_energy_eV": {"rev-vdW-DF2": 0.94, "r²SCAN+rVV10": 0.99, "optB88-vdW": 1.06, "RPBE": 1.03, "range": "0.12 eV, 12% of their mean size (0.12 eV without RPBE)", "signs": "agree"}, "rates": {"about": "By transition-state theory, at kT/h over the highest in free energy of the top and the two sides, with no tunnelling, diffusion or count of equivalent paths. Where two fragments meet, a constant is per site, and is to be multiplied by both coverages. The adsorbate's atoms vibrate harmonically on a rigid slab, with imaginary modes and those under 50 cm⁻¹ raised to that, which understates the entropy of what is loosely bound.", "°C": [200, 300, 400], "forward": {"rev-vdW-DF2_zero_point_change_to_the_top_eV": -0.09, "rev-vdW-DF2_prefactor_over_the_top_at_300_°C_per_s": "1.7e+14", "log10_rate_constant_per_s": {"rev-vdW-DF2": [-0.2, 2.4, 4.2], "r²SCAN+rVV10": [-2.1, 0.9, 2.9], "optB88-vdW": [-0.2, 2.4, 4.3], "RPBE": [1.9, 4.1, 5.6], "range": [4.0, 3.2, 2.7], "range_without_RPBE": [1.9, 1.5, 1.4]}}, "backward": {"rev-vdW-DF2_zero_point_change_to_the_top_eV": -0.03, "rev-vdW-DF2_prefactor_over_the_top_at_300_°C_per_s": "2.9e+14", "log10_rate_constant_per_s": {"rev-vdW-DF2": [9.4, 10.4, 11.1], "r²SCAN+rVV10": [8.2, 9.3, 10.2], "optB88-vdW": [10.8, 11.5, 12.0], "RPBE": [12.5, 12.9, 13.1], "range": [4.3, 3.6, 2.9], "range_without_RPBE": [2.6, 2.2, 1.8]}}}, "in_rev-vdW-DF2": {"apart": {"SiHOC(CH3)(CHC(CH3)(O))*": "O to 1 Si; C to 1 Si; Si to 2 Rh", "acac*": "O to 1 Si (×2); C to 1 Rh (×2)", "SiH*": "Si to 4 Rh and 2 Si"}, "along_the_path": {"before": {"eV_against_the_top_on_the_structures_mesh": -1.41, "parting_O14–Si15_Å": 1.65, "bonded": "O to 1 Si; C to 1 Si; Si to 2 Rh"}, "top": {"eV_against_the_top_on_the_structures_mesh": 0.0, "parting_O14–Si15_Å": 2.46, "bonded": "O to 1 Si (×2); Si to 2 Rh"}, "after": {"eV_against_the_top_on_the_structures_mesh": -0.59, "parting_O14–Si15_Å": 3.95, "bonded": "O to 1 Si (×2); Si to 3 Rh and 2 Si"}}, "at_the_top": {"bonds_to_the_slab_Å": {"O6–Si(s)": [1.74], "O14–Si(s)": [1.81], "Si15–Rh(s)": [2.29, 2.3]}, "own_bonds_Å": {"C1–C5": 1.49, "C5–O6": 1.32, "C5–C7": 1.4, "C7–C9": 1.4, "C9–C10": 1.49, "C9–O14": 1.34, "Si15–H16": 1.51}, "bader_charge_e": -0.39, "bader_charges_e": {"C1": 0.01, "C5": 0.66, "O6": -1.35, "C7": -0.01, "C9": 0.6, "C10": 0.03, "O14": -1.35, "Si15": 1.39}, "work_function_eV": {"clean": 4.84, "with_it": 3.98}, "d_band_centre_of_the_bonded_atoms_when_clean_eV": -2.07, "largest_move_of_a_slab_atom_Å": 0.17, "wavenumbers_cm-1": "70i 51 61 81 109 115 120 151 168 191 241 277 315 333 371 404 415 472 516 575 608 610 817 879 920 984 994 1000 1012 1147 1230 1301 1330 1343 1347 1402 1406 1420 1439 1517 2054 2886 2909 2959 2964 3045 3047 3086", "structure_Å": "C1 0.00 0.00 2.99; H2 0.29 -0.83 3.64; H3 0.26 0.96 3.47; H4 0.60 -0.05 2.06; C5 -1.45 -0.02 2.63; O6 -1.86 0.98 1.86; C7 -2.32 -0.97 3.18; H8 -1.89 -1.59 3.96; C9 -3.66 -1.24 2.90; C10 -4.46 -2.20 3.72; H11 -5.38 -1.70 4.07; H12 -4.79 -3.04 3.08; H13 -3.90 -2.59 4.58; O14 -4.34 -0.72 1.87; Si15 -4.94 1.54 1.14; H16 -4.32 2.13 2.39; Si(s) -1.74 1.29 0.16; Si(s) -4.19 -1.27 0.15; Rh(s) -3.97 0.98 -0.85; Rh(s) -6.60 1.96 -0.40"}}, "run_times": ["a search for a fragment's poses with the learned potential PET-MAD (112 atoms): 1,032 s on 16 vCPUs (AMD EPYC).", "a search for a step's saddles with the learned potential PET-MAD (112 atoms): 1,444 s on 16 vCPUs (AMD EPYC).", "rev-vdW-DF2 search for a saddle and its ends in our DFT code, with the learned potential PET-MAD choosing the steps (112 atoms): 4,654 s on 16 vCPUs (Intel Xeon).", "rev-vdW-DF2 relaxation of a slab in our DFT code (96 atoms): 34 s on 16 vCPUs (AMD EPYC).", "rev-vdW-DF2 single point on a slab in our DFT code, with a search for lower electronic states, 3 runs (96 to 112 atoms): 30 to 1,879 s each on 16 vCPUs (AMD EPYC, Intel Xeon).", "r²SCAN+rVV10 single point on a slab in our DFT code, with a search for lower electronic states, 2 runs (96 to 112 atoms): 138 to 172 s each on 16 vCPUs (AMD EPYC).", "optB88-vdW single point on a slab in our DFT code, with a search for lower electronic states, 2 runs (96 to 112 atoms): 26 to 49 s each on 16 vCPUs (AMD EPYC).", "RPBE single point on a slab in our DFT code, with a search for lower electronic states, 2 runs (96 to 112 atoms): 19 to 42 s each on 16 vCPUs (AMD EPYC, Intel Xeon).", "searches for saddles and their ends with a learned potential, and not DFT (112 atoms): 39 s on one shared H100.", "rev-vdW-DF2 force constants of an adsorbate by finite differences in our DFT code, 3 runs (112 atoms): 587 to 3,344 s each on 16 vCPUs (AMD EPYC, Intel Xeon)."]}